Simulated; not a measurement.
{"formula": "TiRh", "space_group": "P4/mmm", "property": "sound speeds, the Debye temperature, and rough estimates of the thermal conductivity", "method": {"name": "Christoffel's equation for sound, starting from the crystal as relaxed in r²SCAN+D3", "program": "dft", "run_in": "r²SCAN+D3", "by_quantity": ["Debye temperature, longitudinal speed of sound, transverse speed of sound: r²SCAN+D3, from the elastic constants"], "in_general": "The elastic constants, from strained cells in the ground state's own method, give the speeds and the Debye temperature. Cahill's model gives the conductivity of a glass, and Slack's formula a rough one for the crystal, with no scattering calculated and the anharmonicity guessed from Poisson's ratio. In our test on 51 measured crystals, with r²SCAN's elastic constants, Slack's was typically off by a factor of 2.6, either way. The ground state's own program gives the stresses. Our own scripts fit the elastic constants to them, and apply the published formulas."}, "structure": {"cell": {"a": 2.929, "c": 3.376}, "sites": [["Ti", "1a", 0, 0, 0], ["Rh", "1d", 0.5, 0.5, 0.5]], "relaxed_in": "r²SCAN+D3", "starting_structure": "a calculated one from the Materials Project"}, "values": {"longitudinal_sound_speed_of_a_polycrystal_in_km/s": 5.77, "shear_sound_speed_of_a_polycrystal_in_km/s": 2.53, "Debye_mean_of_the_sound_speeds_in_km/s": 2.86, "highest_sound_speed_in_any_direction_in_km/s": 5.82, "lowest_sound_speed_in_any_direction_in_km/s": 2.41, "acoustic_impedance_of_a_polycrystal_in_MRayl": 49.9, "Debye_temperature_from_the_elastic_constants_in_K": 349, "least_lattice_thermal_conductivity_at_300_K_by_Cahill's_model_in_W/(m_K)": 0.89, "lattice_thermal_conductivity_at_300_K_by_Slack's_formula_in_W/(m_K)": null}, "notes_on_the_results": {"notes": ["Sound, from the elastic constants by the DFT code's r²SCAN+D3: in a polycrystal 5.77 km/s lengthwise and 2.53 in shear, from a bulk modulus of 214 GPa, a shear modulus of 55.5 GPa and a density of 8.64 g/cm³. Its acoustic impedance is 49.9 MRayl.", "The three waves' speeds in km/s are 5.69, 2.64 and 2.50 along a; 5.78, 2.64 and 2.64 along c. Over all directions they range from 2.41 to 5.82.", "Debye temperature: 349 K, from a mean speed of 2.86 km/s, which is over the single crystal's directions and weights the slowest waves most.", "Cahill's model gives 0.89 W/(m K) at 300 K for the conductivity that its lattice would have as a glass, which is roughly the least that it could have.", "In r²SCAN+D3 it is a metal, whose electrons carry and scatter heat, so Slack's estimate is left out."]}, "run_times": {"this_calculation": ["r²SCAN+D3 relaxation in a fixed cell for the elastic constants, 5 runs (4 atoms, 6,875 k-points, spin-polarised, 1 step): 15 to 73 s each on 16 vCPUs (AMD EPYC), summing to 3.3 min."]}}